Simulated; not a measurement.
{"formula": "Y6Pd5Au", "space_group": "Immm", "property": "plasma frequency and Fermi velocity", "method": {"name": "r²SCAN", "program": "The DFT code and BoltzTraP2 26.3.1", "known_error": "In our tests on 28 metals, its plasma frequencies missed the measured ones by 13% in the median and were mostly too high, most of all in the magnets Fe and FeSn, at 1.7 and 2.6 times the measured."}, "notes": ["BoltzTraP2 interpolated the bands from 2428 irreducible k-points. The sums over the Fermi surface are at 300 K, without spin–orbit coupling. The plasma frequency is Drude's, unscreened. All electrons are taken to have one mean free path λ, which isn't calculated. Correlations that make electrons heavier are left out."], "values": {"plasma_frequency_eV": 5.7, "rms_fermi_velocity_1e5_m_per_s": 6.71, "resistivity_times_mean_free_path_1e-16_ohm_m2": 10.6, "lowest_plasma_frequency_eV": 5.5, "highest_plasma_frequency_eV": 5.9, "resistivity_times_mean_free_path_along_best_axis_1e-16_ohm_m2": 10.0, "resistivity_times_mean_free_path_along_worst_axis_1e-16_ohm_m2": 11.3}, "structure": {"cell": {"a": 4.971, "b": 7.021, "c": 14.906}, "sites": [["Y", "4g", 0, 0.2468, 0], ["Y", "8l", 0, 0.2515, 0.3319], ["Pd", "2b", 0, 0.5, 0.5], ["Pd", "4i", 0, 0, 0.1663], ["Pd", "4j", 0.5, 0, 0.3333], ["Au", "2c", 0.5, 0.5, 0]], "relaxed_in": "r²SCAN", "starting_structure": "a calculated one from the Alexandria database"}, "ground_state": {"method": "r²SCAN", "program": "dft", "energy_above_hull_meV_per_atom": 40, "magnetic_order": "none"}, "notes_on_the_results": {"notes": ["The plasma frequency is 5.90 eV along a, 5.68 along b and 5.50 along c, with a root mean square of 5.70. On their own k-mesh, these sums have 0.60 states per eV and atom at the Fermi level.", "The resistivity times λ is 10.0 × 10⁻¹⁶ Ω m² along a, 10.5 along b and 11.3 along c, with a harmonic mean of 10.6."]}, "run_times": {"this_property": ["r²SCAN single point with band energies, 12 runs (12 atoms, 200 k-points): from 13 s (bands at 65 k-points) to 40 s (bands at 809 k-points) on 16 vCPUs, summing to 5.7 min.", "BoltzTraP2, band interpolation and Boltzmann transport, 5 runs (12 atoms, 8 bands): from 7 s (65 irreducible k-points) to 56 s (2,428 irreducible k-points) on 4 vCPUs (AMD EPYC), summing to 99 s.", "Together these used 98 vCPU-minutes."]}}